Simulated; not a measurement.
{"series": "surface segregation, as the dopant changes (its sublattice: cation sites; crystal: GaN; face: (000-1); cover: H; with one top atom in four uncovered)", "what_changes": "the dopant", "about": "These values are gathered from the members' own records, and the series may have further members that aren't given here. A pair of members is compared in the methods that have both. The methods disagree on it if two put it in opposite orders, each by more than any stated margin, and it's otherwise too close to tell if one is within that margin. Signs are counted likewise. A percentage is null where the mean size is within the margin. Agreement between methods doesn't show that they're right.", "quantities": [{"quantity": "the segregation energy from a deep layer to the lowest site in the outermost layer of the atoms that it replaces, with any cover left in place, in eV", "methods_and_checks": ["Plane-wave PAW DFT on slabs in the DFT code, with no zero-point terms. The structures were relaxed with r²SCAN+rVV10, and any other method is a single point on those. This sort of step missed our check against measurements. Against 6 measured segregation enthalpies on Si(001) and Ge(001), r²SCAN+rVV10 was off by 0.29 eV on average (53% of their mean size), and too low in 4. On the same structures the error was 0.30 eV (53%) in HSE06-D3(BJ), 0.26 eV (47%) in rev-vdW-DF2, 0.28 eV (51%) in RPBE. Of 9 differences over 0.3 eV between those cases, r²SCAN+rVV10 had the right sign in 8, and was off by 0.39 eV (72%) on average. The references are all one laboratory's, from growth that may not have reached equilibrium, and no compound was checked. RPBE has no dispersion term, so can put a state that dispersion binds, as it does a large adsorbed molecule, far too high. The methods' agreement is therefore also counted without it. "], "members": [{"member": "Al", "r²SCAN+rVV10": -0.03, "HSE06-D3(BJ)": 0.0, "rev-vdW-DF2": -0.01, "RPBE": 0.0, "ωB97M-V": -0.02}, {"member": "B", "r²SCAN+rVV10": -0.86, "HSE06-D3(BJ)": -0.95, "rev-vdW-DF2": -0.83, "RPBE": -0.84, "ωB97M-V": -0.88}, {"member": "Be", "note": "Its own record lists a doubt. The program warned of one of its states in HSE06-D3(BJ).", "r²SCAN+rVV10": -0.93, "HSE06-D3(BJ)": -1.46, "rev-vdW-DF2": -0.63, "RPBE": -0.63}, {"member": "Ca", "note": "Its own record lists a doubt.", "r²SCAN+rVV10": -0.89, "HSE06-D3(BJ)": -1.24, "rev-vdW-DF2": -0.57, "RPBE": -0.65}, {"member": "Ge", "note": "Its own record lists a doubt. The program warned of one of its states in HSE06-D3(BJ) and RPBE.", "r²SCAN+rVV10": -0.04, "HSE06-D3(BJ)": -0.06, "rev-vdW-DF2": -0.06, "RPBE": -0.03}, {"member": "In", "r²SCAN+rVV10": -0.06, "HSE06-D3(BJ)": -0.04, "rev-vdW-DF2": -0.05, "RPBE": -0.06, "ωB97M-V": -0.06}, {"member": "Mg", "note": "Its own record lists a doubt. The program warned of one of its states in HSE06-D3(BJ).", "r²SCAN+rVV10": -0.58, "HSE06-D3(BJ)": -1.03, "rev-vdW-DF2": -0.3, "RPBE": -0.27}, {"member": "Sc", "r²SCAN+rVV10": 0.01, "HSE06-D3(BJ)": 0.07, "rev-vdW-DF2": 0.01, "RPBE": 0.0, "ωB97M-V": -0.01}, {"member": "Si", "note": "Its own record lists a doubt. The program warned of one of its states in HSE06-D3(BJ) and RPBE.", "r²SCAN+rVV10": -0.18, "HSE06-D3(BJ)": -0.19, "rev-vdW-DF2": -0.19, "RPBE": -0.17}, {"member": "Sn", "note": "Its own record lists a doubt. The program warned of one of its states in HSE06-D3(BJ).", "r²SCAN+rVV10": -0.01, "HSE06-D3(BJ)": 0.0, "rev-vdW-DF2": -0.03, "RPBE": 0.0}, {"member": "Y", "note": "Its own record lists a doubt.", "r²SCAN+rVV10": -0.23, "HSE06-D3(BJ)": -0.14, "rev-vdW-DF2": -0.21, "RPBE": -0.25, "ωB97M-V": -0.26}, {"member": "Zn", "note": "Its own record lists a doubt.", "r²SCAN+rVV10": -0.55, "HSE06-D3(BJ)": -1.03, "rev-vdW-DF2": -0.28, "RPBE": -0.27}], "agreement": {"margin": 0.03, "all methods but RPBE": {"on_each_member's_sign": {"agree": 9, "disagree": 0, "too_close_to_tell": 3}, "on_each_pair's_order": {"agree": 52, "disagree": 5, "too_close_to_tell": 9}}, "all methods": {"on_each_member's_sign": {"agree": 8, "disagree": 0, "too_close_to_tell": 4}, "on_each_pair's_order": {"agree": 48, "disagree": 5, "too_close_to_tell": 13}}, "HSE06-D3(BJ) against r²SCAN+rVV10": {"on_each_member's_sign": {"agree": 9, "disagree": 0, "too_close_to_tell": 3}, "on_each_pair's_order": {"agree": 55, "disagree": 3, "too_close_to_tell": 8}, "mean_difference": -0.143, "mean_absolute_difference_as_percent_of_the_mean_size": 49.0, "mean_absolute_difference_in_changes_between_members_as_percent_of_their_mean_size": 60.8}, "rev-vdW-DF2 against r²SCAN+rVV10": {"on_each_member's_sign": {"agree": 9, "disagree": 0, "too_close_to_tell": 3}, "on_each_pair's_order": {"agree": 54, "disagree": 1, "too_close_to_tell": 11}, "mean_difference": 0.1, "mean_absolute_difference_as_percent_of_the_mean_size": 29.7, "mean_absolute_difference_in_changes_between_members_as_percent_of_their_mean_size": 35.6}, "ωB97M-V against r²SCAN+rVV10": {"on_each_member's_sign": {"agree": 3, "disagree": 0, "too_close_to_tell": 2}, "on_each_pair's_order": {"agree": 8, "disagree": 0, "too_close_to_tell": 2}, "mean_difference": -0.012, "mean_absolute_difference_as_percent_of_the_mean_size": 6.7, "mean_absolute_difference_in_changes_between_members_as_percent_of_their_mean_size": 5.2}, "RPBE against r²SCAN+rVV10": {"on_each_member's_sign": {"agree": 8, "disagree": 0, "too_close_to_tell": 4}, "on_each_pair's_order": {"agree": 52, "disagree": 1, "too_close_to_tell": 13}, "mean_difference": 0.0983, "mean_absolute_difference_as_percent_of_the_mean_size": 28.4, "mean_absolute_difference_in_changes_between_members_as_percent_of_their_mean_size": 33.9}}}, {"quantity": "the segregation energy from a deep layer to the lowest site in the second outermost layer of the atoms that it replaces, with any cover left in place, in eV", "methods_and_checks": ["Plane-wave PAW DFT on slabs in the DFT code, with no zero-point terms. The structures were relaxed with r²SCAN+rVV10, and any other method is a single point on those. This sort of step missed our check against measurements. Against 6 measured segregation enthalpies on Si(001) and Ge(001), r²SCAN+rVV10 was off by 0.29 eV on average (53% of their mean size), and too low in 4. On the same structures the error was 0.30 eV (53%) in HSE06-D3(BJ), 0.26 eV (47%) in rev-vdW-DF2, 0.28 eV (51%) in RPBE. Of 9 differences over 0.3 eV between those cases, r²SCAN+rVV10 had the right sign in 8, and was off by 0.39 eV (72%) on average. The references are all one laboratory's, from growth that may not have reached equilibrium, and no compound was checked. RPBE has no dispersion term, so can put a state that dispersion binds, as it does a large adsorbed molecule, far too high. The methods' agreement is therefore also counted without it. "], "members": [{"member": "Al", "r²SCAN+rVV10": 0.0, "HSE06-D3(BJ)": 0.0, "rev-vdW-DF2": 0.0, "RPBE": 0.0, "ωB97M-V": 0.0}, {"member": "B", "r²SCAN+rVV10": -0.07, "HSE06-D3(BJ)": -0.09, "rev-vdW-DF2": -0.07, "RPBE": -0.07, "ωB97M-V": -0.08}, {"member": "Be", "note": "Its own record lists a doubt. The program warned of one of its states in HSE06-D3(BJ).", "r²SCAN+rVV10": -0.19, "HSE06-D3(BJ)": -0.62, "rev-vdW-DF2": 0.0, "RPBE": 0.0}, {"member": "Ca", "note": "Its own record lists a doubt.", "r²SCAN+rVV10": -0.31, "HSE06-D3(BJ)": -0.61, "rev-vdW-DF2": -0.16, "RPBE": -0.16}, {"member": "Ge", "note": "Its own record lists a doubt. The program warned of one of its states in HSE06-D3(BJ).", "r²SCAN+rVV10": -0.02, "HSE06-D3(BJ)": -0.03, "rev-vdW-DF2": -0.04, "RPBE": -0.04}, {"member": "In", "r²SCAN+rVV10": -0.08, "HSE06-D3(BJ)": -0.07, "rev-vdW-DF2": -0.07, "RPBE": -0.05, "ωB97M-V": -0.08}, {"member": "Mg", "note": "Its own record lists a doubt. The program warned of one of its states in HSE06-D3(BJ).", "r²SCAN+rVV10": -0.24, "HSE06-D3(BJ)": -0.68, "rev-vdW-DF2": -0.03, "RPBE": -0.03}, {"member": "Sc", "r²SCAN+rVV10": -0.11, "HSE06-D3(BJ)": -0.1, "rev-vdW-DF2": -0.06, "RPBE": -0.02, "ωB97M-V": -0.12}, {"member": "Si", "note": "Its own record lists a doubt. The program warned of one of its states in HSE06-D3(BJ).", "r²SCAN+rVV10": -0.01, "HSE06-D3(BJ)": -0.02, "rev-vdW-DF2": -0.03, "RPBE": -0.02}, {"member": "Sn", "note": "Its own record lists a doubt. The program warned of one of its states in HSE06-D3(BJ).", "r²SCAN+rVV10": -0.13, "HSE06-D3(BJ)": -0.14, "rev-vdW-DF2": -0.13, "RPBE": -0.1}, {"member": "Y", "note": "Its own record lists a doubt.", "r²SCAN+rVV10": -0.25, "HSE06-D3(BJ)": -0.24, "rev-vdW-DF2": -0.2, "RPBE": -0.15, "ωB97M-V": -0.29}, {"member": "Zn", "note": "Its own record lists a doubt.", "r²SCAN+rVV10": -0.11, "HSE06-D3(BJ)": -0.46, "rev-vdW-DF2": 0.01, "RPBE": 0.03}], "agreement": {"margin": 0.03, "all methods but RPBE": {"on_each_member's_sign": {"agree": 6, "disagree": 0, "too_close_to_tell": 6}, "on_each_pair's_order": {"agree": 25, "disagree": 19, "too_close_to_tell": 22}}, "all methods": {"on_each_member's_sign": {"agree": 5, "disagree": 0, "too_close_to_tell": 7}, "on_each_pair's_order": {"agree": 22, "disagree": 20, "too_close_to_tell": 24}}, "HSE06-D3(BJ) against r²SCAN+rVV10": {"on_each_member's_sign": {"agree": 9, "disagree": 0, "too_close_to_tell": 3}, "on_each_pair's_order": {"agree": 51, "disagree": 3, "too_close_to_tell": 12}, "mean_difference": -0.128, "mean_absolute_difference_as_percent_of_the_mean_size": 105.3, "mean_absolute_difference_in_changes_between_members_as_percent_of_their_mean_size": 164.9}, "rev-vdW-DF2 against r²SCAN+rVV10": {"on_each_member's_sign": {"agree": 6, "disagree": 0, "too_close_to_tell": 6}, "on_each_pair's_order": {"agree": 29, "disagree": 12, "too_close_to_tell": 25}, "mean_difference": 0.0617, "mean_absolute_difference_as_percent_of_the_mean_size": 53.9, "mean_absolute_difference_in_changes_between_members_as_percent_of_their_mean_size": 79.6}, "ωB97M-V against r²SCAN+rVV10": {"on_each_member's_sign": {"agree": 4, "disagree": 0, "too_close_to_tell": 1}, "on_each_pair's_order": {"agree": 8, "disagree": 0, "too_close_to_tell": 2}, "mean_difference": -0.012, "mean_absolute_difference_as_percent_of_the_mean_size": 11.8, "mean_absolute_difference_in_changes_between_members_as_percent_of_their_mean_size": 16.7}, "RPBE against r²SCAN+rVV10": {"on_each_member's_sign": {"agree": 5, "disagree": 0, "too_close_to_tell": 7}, "on_each_pair's_order": {"agree": 27, "disagree": 10, "too_close_to_tell": 29}, "mean_difference": 0.0758, "mean_absolute_difference_as_percent_of_the_mean_size": 63.8, "mean_absolute_difference_in_changes_between_members_as_percent_of_their_mean_size": 80.8}}}]}